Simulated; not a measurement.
{"material": "amorphous C₅₂Si₂₄N₁₄O₁₀ at 2.413 g/cm³", "nominal_atomic_percent": {"C": 52.0, "N": 14.0, "O": 10.0, "Si": 24.0}, "how_its_cells_were_made": "Learned potentials (NEPs) cooled 6 melts of about 100 atoms (starting temperature 4300 to 4900 K) at 9.7 to 170 K/ps, at the stated density. Of several coolings of each, the amorphous one of lowest energy was annealed by the learned potential PET-MAD. The amorphous ones were 6 from NEP89. VASP, in r²SCAN+rVV10 without spin, then relaxed each glass's atoms at 0 K. Springs hindered gas molecules from forming while it was hot, and O from bonding to C or H. The density is an input. So fast a quench leaves far more dangling bonds than a real film has, and the composition may really crystallise or unmix.", "cell": "Number 5 of 6. One cell's values scatter about the glass's.", "atoms_in_the_cell": {"C": 52, "N": 14, "O": 10, "Si": 24}, "structure": {"method": "A learned potential's quench, last relaxed in r²SCAN+rVV10 by our DFT code.", "cubic_cell_side_angstrom": 10.442, "positions_angstrom": {"C": [[2.92, 5.12, 3.29], [2.84, 3.82, 10.19], [3.69, 2.06, 8.08], [3.03, 9.15, 8.74], [7.04, 3.57, 9.67], [2.39, 4.4, 0.91], [4.43, 0.44, 1.51], [7.51, 4.3, 2.79], [2.2, 2.72, 8.11], [4.77, 2.9, 8.88], [8.68, 4.3, 0.74], [1.25, 2.47, 7.03], [8.5, 3.95, 9.81], [3.22, 4.56, 2.04], [6.87, 2.56, 7.44], [9.58, 3.92, 8.97], [6.2, 2.99, 8.65], [7.08, 4.56, 4.99], [10.39, 0.59, 9.21], [6.32, 4.82, 6.05], [5.1, 3.85, 0.72], [2.61, 8.42, 9.87], [7.48, 4.15, 1.42], [5.23, 0.06, 2.42], [9.84, 4.63, 1.41], [6.88, 7.99, 5.04], [0.75, 4.37, 3.39], [9.88, 4.52, 2.8], [3.54, 0.68, 0.54], [0.66, 5.68, 8.2], [5.18, 4.8, 3.21], [0.53, 4.54, 9.19], [8.18, 2.88, 7.15], [10.18, 7.86, 3.5], [1.6, 5.41, 3.67], [0.65, 1.03, 10.1], [10.4, 2.92, 6.86], [5.99, 9.86, 3.3], [4.62, 4.36, 1.96], [4.12, 5.49, 4.01], [4.24, 3.48, 10.08], [6.47, 4.57, 3.68], [1.77, 7.29, 9.73], [8.28, 8.5, 4.89], [6.48, 3.82, 0.48], [8.56, 4.37, 4.93], [1.91, 3.65, 9.08], [9.31, 7.54, 4.54], [9.37, 3.37, 7.72], [0.06, 1.55, 4.18], [8.72, 4.37, 3.48], [5.45, 5.51, 6.69]], "N": [[6.65, 8.13, 8.06], [7.86, 1.2, 5.14], [8.14, 6.4, 7.11], [1.53, 6.69, 8.57], [1.19, 6.96, 0.48], [1.68, 8.06, 5.41], [0.29, 5.97, 6.96], [2.71, 7.79, 2.76], [10.05, 0.06, 6.39], [1.21, 9.79, 1.75], [2.76, 8.7, 7.49], [9.93, 0.26, 3.73], [4.2, 8.58, 5.02], [2.63, 0.53, 5.7]], "O": [[8.39, 7.23, 10.02], [9.04, 9.29, 1.33], [3.36, 3.51, 5.74], [7.24, 7.46, 1.91], [5.07, 1.83, 5.28], [9.51, 8.55, 8.16], [7.81, 0.06, 8.28], [2.82, 5.97, 6.51], [5.87, 10.31, 6.43], [6.81, 9.3, 10.41]], "Si": [[8.26, 7.52, 8.41], [1.39, 7.29, 3.87], [6.4, 8.03, 3.18], [0.83, 5.23, 0.52], [3.68, 1.94, 6.14], [1.0, 2.52, 2.98], [0.95, 1.11, 5.86], [1.86, 7.21, 6.9], [6.58, 7.09, 6.66], [6.44, 9.69, 8.83], [7.9, 8.34, 0.7], [2.1, 8.39, 1.26], [9.28, 5.97, 5.88], [3.88, 5.04, 5.81], [9.06, 2.53, 5.51], [4.19, 7.48, 3.6], [2.86, 9.26, 5.82], [6.45, 1.41, 6.07], [9.4, 10.17, 7.95], [5.7, 9.39, 5.08], [10.14, 9.47, 2.55], [1.72, 0.92, 1.12], [4.04, 0.33, 9.13], [8.89, 10.23, 5.03]]}}, "density": {"method": "It's an input.", "g_per_cm3": 2.41}, "pressure": {"method": "The static pressure at that density, in r²SCAN+rVV10 by our DFT code.", "known_error": "It was within 1.5 GPa of VASP's in 19 films. It depends on the quench, and isn't a prediction of a deposited film's stress.", "gpa": -0.6}, "thermal_conductivity": {"method": "Calculated by the harmonic theory of Allen and Feldman, in r²SCAN+rVV10 without spin, by our plane-wave PAW DFT code. That relaxed the cell's atoms again at its volume, to 0.003 eV/Å, and found its force constants by perturbation theory, at 500 eV and the k-point (¼, ¼, ¼). They were interpolated to 4×4×4 wavevectors. The long-ranged forces of the Born charges are left out in this cell, where the filled and empty levels at that k-point, which may be a defect's, lie within 0.5 eV, and the levels there are smeared by 0.05 eV. A mode's diffusivity sums its couplings to the others by the heat flux, and we gave that sum's delta function a Gaussian's standard deviation of 2.1 meV, which is four spacings of the lower half of the modes. The modes have Bose–Einstein statistics, and the structure is frozen at every temperature. Anharmonicity, the long free paths of sound waves, any electrons' heat and a film's interfaces are left out.", "known_error": "It failed its check, and can read far too low. For 17 films of silicon nitride, silicon and carbon at room temperature, it gave a median 0.7 of the measured value, and 0.4 to 1.0 for eight in ten. It told them apart no better than one constant does. Hydrogenated silicon came out at a third of the measured value, and a bulk diamond-like carbon at under a tenth. Three carbon films read 0.8 to 1.5 at room temperature, and 0.4 to 0.9 at 100 K.", "cautions": ["Some of these results are doubtful; see the notes after them."], "at_300_k_w_per_m_k": 1.11, "along_x_y_and_z_at_300_k_w_per_m_k": [1.39, 0.668, 1.28], "by_temperature_w_per_m_k": {"100 K": 0.427, "150 K": 0.676, "200 K": 0.867, "250 K": 1.01, "300 K": 1.11, "400 K": 1.25, "500 K": 1.34, "600 K": 1.39}, "notes_on_the_results": {"cautions": ["In this cell, halving or doubling the Gaussian changes the value at 100 K by 12%."]}}, "run_times": ["r²SCAN+rVV10 relaxation, perturbation theory and Allen–Feldman sums in our DFT code (100 atoms): 452 s on 16 vCPUs (AMD EPYC)."]}